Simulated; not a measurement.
{"formula": "K3Cr(O2)4", "space_group": "I-42m", "property": "orbital make-up of the electronic states", "method": {"name": "r²SCAN, with Löwdin's projections of the states", "program": "our DFT code", "known_error": "In our tests on 61 crystals, our DFT code and VASP agreed within 0.05 eV on a centre and 1 point on a share nine times in ten, but another choice of orbitals often changes a share by 10 to 60% of itself, and typically moves a centre by 0.1 eV, or by 0.3 for an early metal's d and 0.7 for a metal's p."}, "notes": ["Our DFT code projects the states on free atoms' orbitals, made orthogonal by Löwdin's method, and our own script averages over energy, so counts and shares are approximate.", "A shell's centre is the mean energy of the middle 80% of its filled states, over all its element's atoms, and its marks are the means around their 10% and 90% points. Its count includes its share of the bonds, so a formally empty shell has one too.", "What a shell has below the lowest energy that is counted, as in the 2s bands of N, O and F, is left out, so its count can be short.", "Energies are from the valence-band top, and states are counted down to −12 eV, or −17 for K 3p. A shell may have gaps between its marks, so its centre is a mean and needn't be a level. Weight in a distant band can pull a mark far out, and the centre too.", "The shares of the highest filled and the lowest empty state are means over any states that are degenerate with them. Those within 0.3 eV can differ, since a flatter band nearby can outweigh that state.", "The rest of the states lies in shells that aren't named, such as most elements' outer s, or in no orbital, as between the atoms. Most metals' empty p shells aren't projected on, so their neighbours' counts and shares take in part of that weight.", "The remaining notes are on the crystal's structure and ground state.", "r²SCAN can choose the wrong magnetic order, or give one to a crystal that really has none."], "caution": "The crystal's structure or ground state is in some doubt; see the notes after the results.", "structure": {"cell": {"a": 6.698, "c": 7.547}, "sites": [["K", "2a", 0, 0, 0], ["K", "4d", 0, 0.5, 0.25], ["Cr", "2b", 0, 0, 0.5], ["O", "8i", 0.1335, 0.1335, 0.3183], ["O", "8i", 0.2055, 0.2055, 0.485]], "relaxed_in": "r²SCAN", "starting_structure": "a measured one from the Crystallography Open Database"}, "values": {"filled_shells": {"K 3p": {"electrons_per_atom": 6.0, "centre_eV": -12.5, "lower_mark_eV": -12.9, "upper_mark_eV": -12.3}, "Cr 3d": {"electrons_per_atom": 3.9, "centre_eV": -3.18, "lower_mark_eV": -6.1, "upper_mark_eV": -0.7}, "O 2p": {"electrons_per_atom": 4.4, "centre_eV": -3.83, "lower_mark_eV": -6.3, "upper_mark_eV": -0.3}}, "shares_within_0.3_eV_of_the_valence_band_top_percent": {"O 2p": 97, "Cr 3d": 1, "the rest": 2}, "shares_within_0.3_eV_of_the_conduction_band_bottom_percent": {"Cr 3d": 57, "O 2p": 38, "the rest": 5}, "shares_of_the_highest_filled_state_percent": {"O 2p": 98, "Cr 3d": 1, "the rest": 1}, "shares_of_the_lowest_empty_state_percent": {"Cr 3d": 82, "O 2p": 10, "the rest": 9}, "other_spins_edge_below_the_valence_band_top_eV": 0.01, "other_spins_edge_above_the_conduction_band_bottom_eV": 0.04, "top_and_bottom_have_opposite_spins": true}, "ground_state": {"method": "r²SCAN", "program": "our DFT code", "energy_above_hull_meV_per_atom": 220, "magnetic_order": "ferromagnetic", "kind_of_order_is_decided_in_this_method": false}, "notes_on_the_results": {"notes": ["The highest energy at which K 3p holds most of the states is −12.23 eV, and the next band begins 5.20 eV above that.", "The remaining notes are on the crystal's structure and ground state.", "The magnetic order is undecided, since the lowest states are too close to rank with confidence.", "The gap depends on the order: in r²SCAN and on the same k-points, another state, with opposed spins and no net moment, has a gap that is 0.07 eV wider.", "Without a U, the gap in r²SCAN of a compound with moments on an open d shell can be several times too narrow."]}, "run_times": {"this_property": ["Our DFT code, r²SCAN single point with density of states (12 atoms, 6×6×6 k-mesh, 12×12×12 k-mesh for the density of states, spin-polarised): 38 s on 16 vCPUs (AMD EPYC)."]}}